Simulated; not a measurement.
{"formula": "Sc2Zr4C3S3", "space_group": "C2/c", "property": "orbital make-up of the electronic states", "method": {"name": "r²SCAN, with Löwdin's projections of the states", "program": "our DFT code", "known_error": "In our tests on 61 crystals, our DFT code and VASP agreed within 0.05 eV on a centre and 1 point on a share nine times in ten, but another choice of orbitals often changes a share by 10 to 60% of itself, and typically moves a centre by 0.1 eV, or by 0.3 for an early metal's d and 0.7 for a metal's p."}, "notes": ["Our DFT code projects the states on free atoms' orbitals, made orthogonal by Löwdin's method, and our own script averages over energy, so counts and shares are approximate.", "A shell's centre is the mean energy of the middle 80% of its filled states, over all its element's atoms, and its marks are the means around their 10% and 90% points. Its count includes its share of the bonds, so a formally empty shell has one too.", "Energies are from the Fermi level, and states are counted down to −17 eV. A shell may have gaps between its marks, so its centre is a mean and needn't be a level. Weight in a distant band can pull a mark far out, and the centre too.", "Densities of states are of both spins, and are converged to about 5%, except beside narrow peaks and in dips. Those at the Fermi level are averaged over about 0.1 eV, so beside a steep edge they take in its tail.", "The rest of the states lies in shells that aren't named, such as most elements' outer s, or in no orbital, as between the atoms. Most metals' empty p shells aren't projected on, so their neighbours' counts and shares take in part of that weight.", "The d shell of Sc is wide enough to take in part of the neighbours' states, so its weight in the filled states and at the Fermi level can be too high."], "values": {"filled_shells": {"Sc 3d": {"electrons_per_atom": 1.8, "centre_eV": -3.12, "lower_mark_eV": null, "upper_mark_eV": -0.4}, "Zr 4d": {"electrons_per_atom": 2.9, "centre_eV": null, "lower_mark_eV": null, "upper_mark_eV": -0.4}, "C 2p": {"electrons_per_atom": 3.4, "centre_eV": -2.94, "lower_mark_eV": -4.2, "upper_mark_eV": -2.2}, "S 3p": {"electrons_per_atom": 4.7, "centre_eV": -4.72, "lower_mark_eV": -6.2, "upper_mark_eV": -2.8}}, "states_at_the_fermi_level_per_eV_per_atom": 0.37, "mean_states_per_eV_per_atom_in_ranges_from_the_fermi_level": {"−1.5 to 0 eV": 0.22, "−0.3 to 0 eV": 0.38, "0 to 0.3 eV": 0.32, "0 to 1.5 eV": 0.29}, "shares_at_the_fermi_level_percent": {"Zr 4d": 65, "Sc 3d": 21, "C 2p": 5, "S 3p": 4, "the rest": 5}, "states_at_the_fermi_level_per_eV_per_atom_of_its_element": {"Sc 3d": 0.48, "Zr 4d": 0.72, "C 2p": 0.081, "S 3p": 0.063}}, "structure": {"cell": {"a": 10.288, "b": 5.941, "c": 12.586, "beta": 105.83}, "sites": [["Sc", "8f", 0.0469, 0.0818, 0.897], ["Zr", "8f", 0.1165, 0.4127, 0.1005], ["Zr", "8f", 0.2183, 0.4187, 0.3996], ["C", "4c", 0.25, 0.25, 0], ["C", "8f", 0.0842, 0.2526, 0.5], ["S", "4e", 0, 0.5861, 0.25], ["S", "8f", 0.1653, 0.082, 0.2503]], "relaxed_in": "r²SCAN", "starting_structure": "a calculated one from the Open Quantum Materials Database"}, "ground_state": {"method": "r²SCAN", "program": "our DFT code", "energy_above_hull_meV_per_atom": 17, "magnetic_order": "none"}, "notes_on_the_results": {"notes": ["Part of Zr 4d lies far down, among the s bands, which pull its lower mark down to −9.2 eV, and can pull its centre too, which comes out at −3.43 eV, so neither is given as a value.", "Part of Sc 3d lies far down, among the s bands, which pull its lower mark down to −8.9 eV, so that isn't given as a value.", "Within 1.5 eV of the Fermi level the density of states, per eV and atom and averaged over about 0.1 eV, is highest (0.45) at +1.30 eV. Within 1.5 eV of the Fermi level it is lowest (0.055) at the lower end of that range."]}, "run_times": {"this_property": ["Our DFT code, r²SCAN single point with density of states (24 atoms, 7×7×7 k-mesh, 13×13×13 k-mesh for the density of states): 5.5 min on 16 vCPUs (Intel Xeon)."]}}